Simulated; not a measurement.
{"formula": "Ca2Pd6Zn9", "space_group": "P6/mmm", "property": "Bader charges", "method": {"name": "r²SCAN, with Bader's analysis of the density", "program": "our DFT code", "known_error": "In our tests on over 100 crystals, our DFT code's and VASP's mean charges of an element differed by 0.01 e in the median, and by about 0.3 e at most, in perchlorates, where our DFT code's match a calculation with all the electrons."}, "notes": ["Sites are numbered by element in the order of the structure's list, and are given only where an element's atoms differ by 0.05 e or more.", "A Bader charge is not an oxidation state: in a salt it's usually smaller, and in an alloy it also counts how the atoms share the space.", "Our own script averages the atoms' charges, and gives any maximum of the density on a bond between two like atoms of a non-metal or metalloid to those atoms.", "Electrons between the atoms, as in an electride, count as an atom's unless the density has a maximum there."], "structure": {"cell": {"a": 5.362, "c": 12.313}, "sites": [["Ca", "2e", 0, 0, 0.3282], ["Pd", "2c", "1/3", "2/3", 0], ["Pd", "4h", "1/3", "2/3", 0.33], ["Zn", "3g", 0.5, 0, 0.5], ["Zn", "6i", 0.5, 0, 0.1622]], "relaxed_in": "r²SCAN", "starting_structure": "a calculated one from the Alexandria database"}, "values": {"mean_charges_e": {"Ca": 1.43, "Pd": -0.71, "Zn": 0.15}, "charges_of_unlike_sites_e": {"Pd1": -0.5, "Pd2": -0.81, "Zn1": 0.07, "Zn2": 0.19}, "mean_basin_volumes_Å3": {"Ca": 14.2, "Pd": 21.5, "Zn": 16.6}}, "ground_state": {"method": "r²SCAN", "program": "our DFT code", "energy_above_hull_meV_per_atom": 103, "magnetic_order": "none"}, "run_times": {"this_property": ["Our DFT code, r²SCAN single point with Bader charges (17 atoms, 324 k-points): 1.8 min on 4 vCPUs (Intel Xeon)."]}}